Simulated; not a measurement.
{"material": "amorphous Ge₄₀Se₅₂Te₈", "nominal_atomic_percent": {"Ge": 40.0, "Se": 52.0, "Te": 8.0}, "how_its_cells_were_made": "A learned potential (a NEP) cooled 6 melts of about 100 atoms (starting temperature 1200 K) at 0.7 K/ps, under 0.3 GPa, and another, PET-MAD, annealed them. VASP, in r²SCAN+rVV10 without spin, then relaxed each glass's atoms and volume at 0 K. The melts were cooled under a load, which was chosen to bring six trial glasses near their measured densities. So fast a quench leaves more disorder than a real glass has, and the composition may really crystallise or unmix.", "cell": "Number 2 of 6. One cell's values scatter about the glass's.", "atoms_in_the_cell": {"Ge": 40, "Se": 52, "Te": 8}, "structure": {"method": "A learned potential's quench, last relaxed in r²SCAN+rVV10 by our DFT code.", "cubic_cell_side_angstrom": 14.259, "positions_angstrom": {"Ge": [[6.82, 4.96, 3.82], [12.1, 5.98, 12.18], [5.38, 7.19, 1.52], [11.21, 1.18, 6.56], [8.76, 12.71, 12.87], [4.06, 5.39, 9.08], [9.46, 10.64, 2.92], [6.57, 13.54, 8.71], [7.98, 3.85, 7.42], [2.07, 7.94, 2.47], [4.16, 0.2, 0.28], [9.86, 10.7, 11.7], [13.29, 0.94, 12.4], [4.85, 2.2, 8.79], [2.68, 13.52, 9.87], [8.36, 7.42, 5.58], [9.94, 1.03, 0.04], [9.87, 12.35, 7.53], [12.51, 4.48, 5.31], [0.96, 13.14, 13.56], [6.52, 2.06, 1.87], [13.56, 8.9, 10.85], [0.74, 4.39, 8.03], [5.43, 13.48, 4.42], [1.78, 9.6, 13.33], [2.38, 0.67, 2.11], [9.29, 12.98, 5.25], [7.09, 10.46, 0.88], [3.56, 12.08, 7.94], [7.68, 8.41, 12.56], [13.57, 5.38, 1.2], [0.57, 7.25, 5.13], [7.41, 5.92, 9.99], [1.05, 7.15, 10.85], [11.76, 3.32, 9.63], [13.24, 1.75, 2.56], [1.44, 2.68, 9.94], [2.67, 12.47, 5.64], [11.8, 10.17, 5.68], [0.62, 10.11, 7.52]], "Se": [[7.77, 9.71, 10.65], [2.37, 1.15, 8.26], [8.81, 13.15, 9.48], [5.45, 7.24, 9.62], [13.69, 9.41, 13.19], [2.54, 11.69, 12.52], [9.82, 13.06, 0.8], [0.13, 5.28, 11.98], [2.5, 8.53, 4.75], [4.5, 4.27, 7.06], [12.76, 5.13, 8.47], [3.47, 3.96, 10.85], [10.65, 4.19, 11.49], [6.03, 13.98, 1.95], [12.01, 13.4, 7.45], [11.49, 7.78, 10.72], [7.17, 3.59, 9.85], [8.07, 6.13, 12.28], [12.84, 1.24, 10.08], [1.14, 2.75, 2.12], [13.58, 8.11, 6.96], [5.87, 11.51, 7.74], [1.42, 1.11, 12.73], [3.24, 6.1, 1.57], [5.85, 2.82, 4.04], [13.64, 10.83, 9.46], [9.0, 0.79, 12.17], [10.07, 10.05, 7.52], [2.87, 9.75, 8.08], [9.03, 5.19, 4.59], [13.94, 7.53, 2.85], [11.48, 6.3, 0.16], [9.28, 9.46, 13.96], [2.93, 7.95, 12.04], [2.49, 9.94, 1.31], [4.0, 11.49, 3.96], [6.45, 1.05, 7.17], [9.99, 2.35, 8.31], [13.05, 12.86, 12.56], [0.85, 4.88, 5.46], [5.58, 8.72, 13.88], [6.99, 5.48, 1.46], [12.17, 4.08, 2.82], [0.68, 13.21, 1.65], [7.59, 11.61, 4.4], [9.47, 1.08, 4.94], [0.38, 11.73, 5.8], [12.18, 2.11, 14.15], [13.23, 2.13, 5.86], [1.93, 6.57, 8.63], [11.16, 12.16, 4.03], [5.92, 8.54, 3.37]], "Te": [[10.61, 8.31, 4.1], [5.16, 0.03, 10.77], [5.07, 2.7, 14.14], [6.23, 12.11, 13.21], [2.73, 0.69, 4.78], [9.19, 6.29, 8.13], [9.04, 2.78, 1.69], [5.25, 6.57, 5.12]]}}, "density": {"method": "The volume that VASP's r²SCAN+rVV10 gave after the learned potential's quench.", "known_error": "It was about 4% under the measured density in 32 chalcogenide glasses and films.", "g_per_cm3": 4.6}, "thermal_conductivity": {"method": "Calculated by the harmonic theory of Allen and Feldman, in r²SCAN+rVV10 without spin, by our plane-wave PAW DFT code. That relaxed the cell's atoms again at its volume, to 0.003 eV/Å, and found its force constants by perturbation theory, at 300 eV and Γ. They were interpolated to 4×4×4 wavevectors, with the long-ranged forces of the Born charges. A mode's diffusivity sums its couplings to the others by the heat flux, and we gave that sum's delta function a Gaussian's standard deviation of 0.4 meV, which is four spacings of the lower half of the modes. The modes have Bose–Einstein statistics, and the structure is frozen at every temperature. Anharmonicity, the long free paths of sound waves, any electrons' heat and a film's interfaces are left out.", "known_error": "It usually reads low, and it failed its check on changes. For about 35 chalcogenide glasses and films at room temperature, it gave a median of about 0.75 of the measured value, and 0.6 to 1.15 for eight in ten. Most bulk selenides read about 0.7, as did Ge₂Sb₂Te₅, the best-measured film, while one laboratory's films and two Te-rich glasses mostly read high. It followed the changes among bulk Ge–Ga–Se glasses, but among like tellurides it did worse than assuming none. Other temperatures are unchecked, and many such glasses soften or crystallise below 600 K.", "at_300_k_w_per_m_k": 0.167, "along_x_y_and_z_at_300_k_w_per_m_k": [0.152, 0.179, 0.171], "by_temperature_w_per_m_k": {"100 K": 0.15, "150 K": 0.16, "200 K": 0.164, "250 K": 0.166, "300 K": 0.167, "400 K": 0.169, "500 K": 0.169, "600 K": 0.17}}, "dielectric_response": {"method": "Perturbation theory in r²SCAN+rVV10 by our DFT code, on one shifted k-point, with the ions' part from the harmonic modes at Γ. One soft mode can dominate that part in a cell.", "known_error": "These weren't checked against measurements, and defect levels in a quenched cell's gap can inflate them. In 99 chalcogenide cells the electronic constant was a median 6% above that of a method in VASP, and the static one 9%.", "electronic_dielectric_constant": 8.72, "static_dielectric_constant": 14.5, "mean_born_charges_e": {"Ge": 2.24, "Se": -1.57, "Te": -1.0}}, "run_times": ["r²SCAN+rVV10 relaxation, perturbation theory with a field and Allen–Feldman sums in our DFT code (100 atoms): 1,046 s on 16 vCPUs (AMD EPYC)."]}